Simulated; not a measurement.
{"formula": "Gd2VO4(AsO4)", "space_group": "I-4m2", "property": "relaxed structure and formation energy", "method": {"name": "r²SCAN", "program": "dft", "known_error": "On oxides and halides in our tests, it missed measured formation enthalpies by 0.07 eV per atom and volumes by 1% on average. Its competing phases and elements may have used any of our builds. Put on one zero, their energies agreed within 0.13 meV per atom in nine of ten, but about one magnetic run in fifty ended in another state."}, "notes": ["A learned potential took the relaxation's first steps, and DFT finished it. No distortion of lower symmetry was looked for, except any that an order of spins or orbitals brings, so the crystal may be unstable against one.", "The hull is built from a list of measured and predicted phases of these elements, in the same method. Most of those were relaxed by a learned potential and then loosely by DFT, which in a few left the potential's cell as it was.", "In our tests the cohesive energies of 22 transition metals missed by 0.4 eV per atom on average, and a compound carries its elements' errors in proportion.", "A label such as Gd1 counts that element's sites, in the structure's order.", "Our list of phases has no other structure of this formula, so none was compared.", "In a wide-gap oxide of Ti, V, Nb, Ta, Mo or W, the gap in r²SCAN is typically 0 to 15% below the measured edge of absorption, by our tests.", "r²SCAN can choose the wrong magnetic order, or give one to a crystal that really has none."], "caution": "Some of these results are doubtful; see the notes after them.", "structure": {"cell": {"a": 7.185, "c": 6.351}, "sites": [["Gd", "2a", 0, 0, 0], ["Gd", "2c", 0, 0.5, 0.25], ["V", "2b", 0, 0, 0.5], ["As", "2d", 0, 0.5, 0.75], ["O", "8i", 0.1822, 0, 0.6726], ["O", "8i", 0.32, 0, 0.079]], "relaxed_in": "r²SCAN", "before_relaxation": {"source": "a calculated one, made by putting other elements into a structure from the Materials Project or the Crystallography Open Database and relaxing it with the learned potential PET-OMat", "space_group": "I-4m2", "cell": {"a": 7.281, "c": 6.413}, "sites": [["Gd", "2a", 0, 0, 0], ["Gd", "2c", 0, 0.5, 0.25], ["V", "2b", 0, 0, 0.5], ["As", "2d", 0, 0.5, 0.75], ["O", "8i", 0.1826, 0, 0.6754], ["O", "8i", 0.3199, 0, 0.0761]]}}, "values": {"formation_energy_eV_per_atom": -2.911, "energy_above_hull_meV_per_atom": 0, "cohesive_energy_eV_per_atom": 6.1, "band_gap_eV": 3.83, "gap_is_direct": true, "least_direct_gap_eV": 3.83, "density_g_per_cm3": 5.76, "volume_Å3_per_atom": 13.66, "magnetic_order": "ferrimagnetic", "kind_of_order_is_decided_in_this_method": false, "net_moment_μB_per_formula_unit": 0.0, "dimensions_of_bonding": 3, "is_polar": false, "nearest_neighbours_Å": {"As–O": 1.69, "V–O": 1.71, "Gd–O": 2.34}, "neighbours": {"Gd1": "8 O (4 at 2.35 and 4 at 2.46 Å) [distorted GdO₈ triangular dodecahedron]", "Gd2": "8 O (4 at 2.34 and 4 at 2.46 Å)", "V": "4 O at 1.71 Å [VO₄ tetrahedron, angles 100 to 114°]", "As": "4 O at 1.69 Å [AsO₄ tetrahedron, angles 100 to 114°]", "O1": "1 V at 1.71 Å and 2 Gd at 2.34 and 2.46 Å", "O2": "1 As at 1.69 Å and 2 Gd at 2.35 and 2.46 Å"}, "shortest_distances_of_other_pairs_Å": {"Gd–V": 3.18, "Gd–Gd": 3.93}, "lowest_mixture_of_other_formulas": [{"formula": "GdAsO4", "space_group": "I4_1/a", "share_of_atoms": 0.5, "formation_energy_eV_per_atom": -2.568, "structure_is_from": "the Materials Project"}, {"formula": "GdVO4", "space_group": "I4_1/amd", "share_of_atoms": 0.5, "formation_energy_eV_per_atom": -3.251, "structure_is_from": "the Materials Project"}], "energy_above_that_mixture_meV_per_atom": -1}, "notes_on_the_results": {"notes": ["The lowest orders that were compared lie within 1 meV per magnetic atom of each other, so in this method the crystal would order only below about 10 K, if at all, unless other pairs of spins couple more strongly.", "Through its 8 O, Gd1 shares edges with 4 Gd and 2 V, and corners with 4 As. Through its 8 O, Gd2 shares edges with 4 Gd and 2 As, and corners with 4 V. Through its 4 O, V shares edges with 2 Gd, and corners with 4 Gd. Through its 4 O, As shares edges with 2 Gd, and corners with 4 Gd.", "The formation energy is relative to ferromagnetic hcp Gd, bcc V, black As (not its usual form) and O₂ molecules.", "The magnetic order is undecided, since the lowest states are too close to rank with confidence. Its opposed Gd moments are equal, as in an antiferromagnet, and it counts as ferrimagnetic only because no symmetry relates their sites.", "The band gap is direct, at Γ. Both edges of the gap belong to the spin of the negative moments."]}, "run_times": {"relaxation_and_ground_state": ["r²SCAN single point, 9 runs (spin-polarised): from 14 s (12 atoms, 4×4×4 k-mesh) to 49 s (24 atoms, 32 k-points, light settings) on 4 vCPUs (Intel Xeon), summing to 4.8 min.", "r²SCAN single point, 2 runs (spin-polarised): 12 s (48 atoms, 16 k-points, light settings) and 25 s (24 atoms, 128 k-points) on 16 vCPUs.", "r²SCAN relaxation (12 atoms, 4×4×4 k-mesh, spin-polarised, 6 steps): 34 s on 4 vCPUs (Intel Xeon 6975P-C).", "r²SCAN single point with band energies, 2 runs (12 atoms, 256 k-points, spin-polarised): 52 s (bands at 60 k-points) and 55 s (bands at 4 k-points) on 4 vCPUs (Intel Xeon).", "Together these used 38 vCPU-minutes."]}}